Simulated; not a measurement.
{"formula": "KNa2VBr6", "space_group": "R3", "property": "electric field gradients and quadrupole couplings", "method": {"name": "r²SCAN+U+rVV10 (U = 1 eV on V)", "program": "dft", "known_error": "In our tests on 74 crystals, none a known magnet or with a U, 83 quadrupole couplings lay typically 10% from the measured ones, but small ones can be far off, and in four salts with nearly degenerate d orbitals Fe's Mössbauer splittings were mostly 1.6 to 3 times too large."}, "notes": ["The gradients are for atoms at rest. Vzz is the tensor's principal value of largest size. A coupling is the size of eQVzz/h, for the isotope's tabulated quadrupole moment Q (Stone, IAEA, INDC(NDS)-0833, 2021). A site's number counts its element's sites in the structure's order.", "The gradients are those of the magnetic state, whose order, uneven filling of the orbitals or slight distortion can give a site a gradient or an asymmetry that the structure's symmetry forbids. Where it makes a site's atoms differ, the largest is given. An NQR line leaves out the hyperfine field of that order, which would split it.", "The remaining notes are on the crystal's structure and ground state.", "In our tests on five chlorides and bromides, the gap in r²SCAN with a U was up to 1.5 eV too narrow.", "r²SCAN+U+rVV10 can choose the wrong magnetic order, or give one to a crystal that really has none."], "caution": "The crystal's structure or ground state is in some doubt; see the notes after the results.", "values": {"sites": {"K": {"Vzz_1e21_V_per_m2": 0.32, "asymmetry": 0.0, "isotope": "39K", "quadrupole_coupling_size_MHz": 0.46, "highest_NQR_line_MHz": 0.23}, "Na1": {"Vzz_1e21_V_per_m2": 0.42, "asymmetry": 0.0, "isotope": "23Na", "quadrupole_coupling_size_MHz": 1.06, "highest_NQR_line_MHz": 0.529}, "Na2": {"Vzz_1e21_V_per_m2": -0.08, "asymmetry": 0.0, "isotope": "23Na", "quadrupole_coupling_size_MHz": 0.202, "highest_NQR_line_MHz": 0.101}, "V": {"Vzz_1e21_V_per_m2": 7.14, "asymmetry": 0.0, "isotope": "51V", "quadrupole_coupling_size_MHz": 8.98, "highest_NQR_line_MHz": 1.92}, "Br1": {"Vzz_1e21_V_per_m2": 20.5, "asymmetry": 0.21, "Vzz_axis": "towards a neighbouring V", "isotope": "79Br", "quadrupole_coupling_size_MHz": 153, "highest_NQR_line_MHz": 77.2}, "Br2": {"Vzz_1e21_V_per_m2": 19.8, "asymmetry": 0.45, "Vzz_axis": "towards a neighbouring V", "isotope": "79Br", "quadrupole_coupling_size_MHz": 148, "highest_NQR_line_MHz": 76.3}}}, "structure": {"cell": {"a": 7.25, "c": 19.616}, "sites": [["K", "3a", 0, 0, 0], ["Na", "3a", 0, 0, 0.189], ["Na", "3a", 0, 0, 0.7041], ["V", "3a", 0, 0, 0.5119], ["Br", "9b", 0.0398, 0.3691, 0.1064], ["Br", "9b", 0.0628, 0.6887, 0.2575]], "relaxed_in": "r²SCAN+U+rVV10 (U = 1 eV on V)", "starting_structure": "a calculated one from the Alexandria database"}, "ground_state": {"method": "r²SCAN+U+rVV10", "program": "dft", "energy_above_hull_meV_per_atom": 49, "magnetic_order": "ferromagnetic", "kind_of_order_is_decided_in_this_method": false}, "notes_on_the_results": {"notes": ["By Löwdin's projections, Br1's p orbital along the axis of Vzz holds 1.75 electrons, and the two across it 1.93 each on average; Br2's p orbital along the axis of Vzz holds 1.74 electrons, and the two across it 1.93 each on average. These counts move charge from anions to cations, so they compare only between sites with like neighbours, and to about 0.03 electron. In our tests an imbalance of under 0.2 electron followed the gradient poorly.", "The remaining notes are on the crystal's structure and ground state.", "The magnetic order is undecided, since the lowest states are too close to rank with confidence. The spins lie 7.3 Å or more apart and hardly couple, so they would be paramagnetic at all but the lowest temperatures.", "The gap depends on the order: in r²SCAN+U+rVV10 and on the same k-points, another state, with opposed spins and no net moment, has a gap that is 0.11 eV wider.", "The electrons with a U may settle in several states, and this is the lowest that a search found in this cell."]}, "run_times": {"this_property": ["r²SCAN+U+rVV10 single point with electric field gradients (10 atoms, 200 k-points, spin-polarised): 44 s on 16 vCPUs (Intel Xeon).", "r²SCAN+U+rVV10 single point (10 atoms, 200 k-points, spin-polarised): 39 s on 16 vCPUs (Intel Xeon).", "Together these used 22 vCPU-minutes."]}}